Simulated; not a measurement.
{"material": "amorphous Sc₀.₉Al₀.₁O₁.₅ on GaAs", "family": "amorphous insulators on silicon, germanium and other cubic channels", "design": {"channel": "GaAs", "host": "Sc", "guest": "Al", "share": 0.1, "nitrogen": 0}, "what": "one periodic stack of amorphous Sc₀.₉Al₀.₁O₁.₅ and GaAs(001), with two interfaces", "formula": "Al5Ga48Sc49As40O93", "method": "A stack is periodic, with two abrupt interfaces on GaAs(001), and has no native oxide, interlayer, hydrogen or fixed charge. Both of the channel's faces end in Ga. The insulator has just enough extra anions to take the electrons of the faces' cut bonds. The insulator was melted and quenched between the faces by the learned potential PET-MAD, with every mass set to 25 u, under restraints that keep the channel whole, its back bonds free of anions, the anions apart and the film unpolarised. Then r²SCAN relaxed it for up to about eight steps at one k-point, with the channel's inner planes held, and lined up the two sides by the potentials at their atoms. The insulator's edges are medians over 6 cells of the glass alone, which PET-MAD quenched and r²SCAN relaxed. They are from PBE0 with 1/ε∞ of exact exchange, in one snapshot of PET-MAD's zero-point and 300 K vibrations. The channel's edges are HSE06's at r²SCAN's lattice, with the valence edge raised as spin–orbit coupling raises r²SCAN's. The code is our DFT code, but for the channel's lattice and spin–orbit shift and the glass's ε∞, which are VASP's.", "check_against_measurements": {"summary": "This method failed its check, against internal photoemission from one group on 12 channels and photoemission from seven groups on silicon. Between channels, a change in the insulator's conduction edge over the channel's valence edge was 0.68 eV off (root mean square), where 0.5 was allowed and predicting no change gives 0.70. A change of insulator was 0.69 eV off for electrons, against 0.64, and 0.87 for holes, against 0.92. Without silica, both were about twice as far off as predicting no change. Against internal photoemission, the conduction edges of insulators other than silica lay 0.5 eV too low on silicon, on average, and 0.5 eV too high on germanium. Barriers for holes were 0.7 eV too high on average, and Al₂O₃'s and HfO₂'s on silicon 0.9 to 2.3 eV too high. Nine of the alloy channels weren't compared, SiGe among them. The channel's gap, which the barrier for electrons subtracts, is unchecked, as are the density, the permittivity and the bonds.", "properties": {}}, "caveats": ["The potential feels no long-range field, and it sets where the ions near the interface end up, and so the interface's dipole. Melting eight pairs again in r²SCAN moved their mean barriers by up to 0.7 eV, and the standard errors leave that out.", "A stack has a gap if r²SCAN gives it over 0.3 eV at its one k-point. The others are averaged in, and the mean is unsound if they are the majority.", "By our own rule, a cell is partly crystallised if its cations' strongest Bragg peak is over half a perfect crystal's. Glassy ones have 0.15 to 0.4 of it, and some lie between.", "The hybrid's gaps of these glasses can miss those of real films by about 2 eV either way. Silica's is 9.9 eV against a measured 8.9 (Afanas'ev and Stesmans, 2000)."], "this_stack": {"electron_barrier_ev": 2.362, "hole_barrier_ev": 2.366, "r2scan_gap_at_one_k_point_ev": 1.648}, "mean_of_all_stacks": {"electron_barrier_ev": 2.293, "hole_barrier_ev": 2.436, "percent_with_a_gap": 90.0}, "partly_crystallised": false, "strongest_bragg_peak_of_the_cations": 0.202, "mean_atom_of_the_channel_faces": {"bonds_to_insulator_anions": 1.875, "bonds_to_insulator_cations": 0.0, "bonds_along_the_face": 0.0, "share_with_under_four_bonds": 0.125}, "largest_force_left_ev_angstrom": 0.089, "quench_ps": 14.1, "structure_from_learned_potential": {"lattice_angstrom": [[11.336, 0.0, 0.0], [0.0, 11.336, 0.0], [0.0, 0.0, 31.582]], "sites_fractional": [["Ga", 0.0161, 0.0162, 0.4442], ["Ga", 0.2048, 0.2242, 0.4411], ["Ga", 0.9769, 0.5016, 0.4524], ["Ga", 0.2745, 0.7881, 0.4617], ["Ga", 0.4905, 0.9876, 0.4471], ["Ga", 0.793, 0.2816, 0.4503], ["Ga", 0.5096, 0.5067, 0.4532], ["Ga", 0.7149, 0.7249, 0.4571], ["As", 0.1176, 0.3892, 0.4057], ["As", 0.3718, 0.1282, 0.4059], ["As", 0.1355, 0.8743, 0.4067], ["As", 0.3732, 0.6333, 0.4116], ["As", 0.6314, 0.3757, 0.4079], ["As", 0.879, 0.1323, 0.4014], ["As", 0.6271, 0.8711, 0.4058], ["As", 0.8673, 0.6353, 0.4077], ["Ga", 0.0028, 0.2546, 0.3576], ["Ga", 0.2504, 0.9999, 0.3589], ["Ga", 0.0013, 0.7528, 0.3612], ["Ga", 0.2555, 0.5084, 0.3619], ["Ga", 0.5042, 0.2547, 0.361], ["Ga", 0.751, 0.0008, 0.3597], ["Ga", 0.4975, 0.748, 0.3612], ["Ga", 0.7502, 0.5014, 0.3607], ["As", 0.125, 0.125, 0.3141], ["As", 0.375, 0.375, 0.3141], ["As", 0.125, 0.625, 0.3141], ["As", 0.375, 0.875, 0.3141], ["As", 0.625, 0.125, 0.3141], ["As", 0.875, 0.375, 0.3141], ["As", 0.625, 0.625, 0.3141], ["As", 0.875, 0.875, 0.3141], ["Ga", 0.0, 0.0, 0.2692], ["Ga", 0.25, 0.25, 0.2692], ["Ga", 0.0, 0.5, 0.2692], ["Ga", 0.25, 0.75, 0.2692], ["Ga", 0.5, 0.0, 0.2692], ["Ga", 0.75, 0.25, 0.2692], ["Ga", 0.5, 0.5, 0.2692], ["Ga", 0.75, 0.75, 0.2692], ["As", 0.125, 0.375, 0.2243], ["As", 0.375, 0.125, 0.2243], ["As", 0.125, 0.875, 0.2243], ["As", 0.375, 0.625, 0.2243], ["As", 0.625, 0.375, 0.2243], ["As", 0.875, 0.125, 0.2243], ["As", 0.625, 0.875, 0.2243], ["As", 0.875, 0.625, 0.2243], ["Ga", 0.0, 0.25, 0.1795], ["Ga", 0.25, 0.0, 0.1795], ["Ga", 0.0, 0.75, 0.1795], ["Ga", 0.25, 0.5, 0.1795], ["Ga", 0.5, 0.25, 0.1795], ["Ga", 0.75, 0.0, 0.1795], ["Ga", 0.5, 0.75, 0.1795], ["Ga", 0.75, 0.5, 0.1795], ["As", 0.125, 0.125, 0.1346], ["As", 0.375, 0.375, 0.1346], ["As", 0.125, 0.625, 0.1346], ["As", 0.375, 0.875, 0.1346], ["As", 0.625, 0.125, 0.1346], ["As", 0.875, 0.375, 0.1346], ["As", 0.625, 0.625, 0.1346], ["As", 0.875, 0.875, 0.1346], ["Ga", 0.9994, 0.9959, 0.0882], ["Ga", 0.2461, 0.2543, 0.0927], ["Ga", 0.002, 0.5015, 0.0897], ["Ga", 0.2525, 0.7441, 0.0876], ["Ga", 0.505, 0.996, 0.091], ["Ga", 0.7562, 0.2504, 0.0892], ["Ga", 0.5019, 0.5049, 0.0876], ["Ga", 0.7483, 0.7537, 0.0884], ["As", 0.1397, 0.3827, 0.0454], ["As", 0.3758, 0.1308, 0.0516], ["As", 0.1169, 0.8595, 0.0407], ["As", 0.381, 0.6287, 0.0373], ["As", 0.6387, 0.3852, 0.0457], ["As", 0.8828, 0.1263, 0.0423], ["As", 0.6291, 0.8844, 0.0408], ["As", 0.8786, 0.6277, 0.0452], ["Ga", 0.0068, 0.2669, 0.0027], ["Ga", 0.2757, 0.9775, 0.0164], ["Ga", 0.0055, 0.714, 0.9911], ["Ga", 0.289, 0.4641, 0.9953], ["Ga", 0.5131, 0.2486, 0.0101], ["Ga", 0.7209, 0.0468, 0.9982], ["Ga", 0.4827, 0.7873, 0.9951], ["Ga", 0.7803, 0.4888, 0.9982], ["O", 0.6188, 0.3205, 0.9209], ["Sc", 0.669, 0.4111, 0.6018], ["O", 0.0118, 0.5831, 0.7835], ["Sc", 0.1622, 0.9045, 0.5655], ["O", 0.5188, 0.3303, 0.6452], ["O", 0.7188, 0.1948, 0.6664], ["O", 0.9803, 0.0093, 0.8673], ["O", 0.5815, 0.2821, 0.5595], ["O", 0.7909, 0.5493, 0.9436], ["O", 0.6881, 0.6513, 0.777], ["Sc", 0.3151, 0.7466, 0.7048], ["O", 0.8056, 0.8319, 0.8782], ["Sc", 0.9466, 0.4794, 0.8369], ["O", 0.2934, 0.1388, 0.6236], ["O", 0.2722, 0.4717, 0.9366], ["O", 0.8884, 0.3708, 0.987], ["O", 0.871, 0.4017, 0.4784], ["O", 0.0758, 0.2805, 0.9491], ["Sc", 0.7439, 0.2634, 0.7987], ["O", 0.5157, 0.7806, 0.8555], ["O", 0.2223, 0.625, 0.8356], ["O", 0.3947, 0.8545, 0.6558], ["Sc", 0.8897, 0.9437, 0.9157], ["Sc", 0.0807, 0.7163, 0.8161], ["Sc", 0.965, 0.1417, 0.5262], ["Al", 0.0701, 0.8111, 0.6646], ["Sc", 0.814, 0.1015, 0.7134], ["Sc", 0.5642, 0.8989, 0.6699], ["O", 0.0484, 0.5971, 0.9522], ["O", 0.536, 0.5047, 0.5688], ["Sc", 0.1051, 0.5369, 0.7323], ["O", 0.4128, 0.3553, 0.9848], ["O", 0.8034, 0.1923, 0.4985], ["O", 0.326, 0.7137, 0.9087], ["O", 0.0232, 0.5328, 0.5913], ["O", 0.0257, 0.5482, 0.5047], ["Sc", 0.5149, 0.3871, 0.7858], ["O", 0.0522, 0.2945, 0.5406], ["O", 0.0201, 0.672, 0.8721], ["Sc", 0.1067, 0.9785, 0.742], ["O", 0.1895, 0.7755, 0.5098], ["O", 0.5253, 0.0702, 0.658], ["O", 0.4028, 0.1142, 0.7216], ["O", 0.0933, 0.4387, 0.8794], ["Sc", 0.8607, 0.8876, 0.5375], ["O", 0.9461, 0.9788, 0.4947], ["O", 0.7941, 0.6585, 0.6892], ["Sc", 0.184, 0.6029, 0.9003], ["O", 0.6688, 0.3712, 0.7503], ["O", 0.8874, 0.065, 0.6495], ["O", 0.4916, 0.0585, 0.8994], ["O", 0.9014, 0.0951, 0.7733], ["Sc", 0.8676, 0.284, 0.6477], ["O", 0.1549, 0.1194, 0.7841], ["O", 0.4269, 0.3453, 0.7268], ["O", 0.3673, 0.9068, 0.9773], ["O", 0.2411, 0.9012, 0.7165], ["O", 0.3736, 0.2891, 0.8895], ["Sc", 0.7153, 0.5176, 0.7159], ["O", 0.5232, 0.7651, 0.5674], ["O", 0.1431, 0.9132, 0.6319], ["Sc", 0.8268, 0.8255, 0.6778], ["O", 0.7063, 0.8754, 0.6316], ["Sc", 0.12, 0.3131, 0.6803], ["O", 0.051, 0.2496, 0.6271], ["O", 0.6137, 0.6103, 0.4812], ["O", 0.8662, 0.3911, 0.8849], ["Sc", 0.5977, 0.9774, 0.7629], ["O", 0.5233, 0.8355, 0.7276], ["Sc", 0.0157, 0.2388, 0.7654], ["Sc", 0.3038, 0.2255, 0.7536], ["Al", 0.3243, 0.6171, 0.7956], ["O", 0.7192, 0.9516, 0.7085], ["O", 0.3484, 0.3011, 0.5663], ["Al", 0.4648, 0.3834, 0.5426], ["O", 0.1508, 0.3515, 0.7441], ["O", 0.9407, 0.2498, 0.7076], ["O", 0.7637, 0.5657, 0.5839], ["Sc", 0.6991, 0.4528, 0.8854], ["Sc", 0.4579, 0.398, 0.9236], ["O", 0.8077, 0.0477, 0.563], ["Sc", 0.6642, 0.1412, 0.5317], ["Sc", 0.7222, 0.0477, 0.6208], ["O", 0.9105, 0.3412, 0.7996], ["O", 0.9286, 0.8103, 0.9533], ["O", 0.6392, 0.3632, 0.8332], ["O", 0.7174, 0.8977, 0.8003], ["Sc", 0.1859, 0.2373, 0.5806], ["O", 0.251, 0.4086, 0.6545], ["O", 0.6629, 0.1435, 0.7523], ["O", 0.2095, 0.1505, 0.8712], ["O", 0.5372, 0.5443, 0.8997], ["Sc", 0.1723, 0.5636, 0.6363], ["Sc", 0.0582, 0.0704, 0.6393], ["Sc", 0.5546, 0.2174, 0.7008], ["O", 0.002, 0.8135, 0.5593], ["O", 0.0322, 0.4819, 0.6767], ["Sc", 0.4832, 0.9224, 0.54], ["Al", 0.4108, 0.8676, 0.8229], ["Sc", 0.7002, 0.7437, 0.8312], ["O", 0.9891, 0.8966, 0.7028], ["O", 0.7912, 0.5984, 0.8566], ["Sc", 0.8379, 0.0077, 0.8246], ["O", 0.4374, 0.4114, 0.4904], ["O", 0.7383, 0.1302, 0.8503], ["Sc", 0.3189, 0.0267, 0.6742], ["Sc", 0.4596, 0.1894, 0.6055], ["O", 0.7712, 0.0452, 0.9423], ["O", 0.531, 0.7814, 0.9397], ["O", 0.5672, 0.0529, 0.5782], ["O", 0.3051, 0.9331, 0.8591], ["Sc", 0.8826, 0.58, 0.6357], ["Sc", 0.386, 0.137, 0.8527], ["Sc", 0.3745, 0.7483, 0.6044], ["O", 0.3364, 0.9079, 0.571], ["O", 0.1035, 0.1371, 0.4729], ["O", 0.4001, 0.2533, 0.8042], ["O", 0.1524, 0.1195, 0.6952], ["Sc", 0.0863, 0.6652, 0.5452], ["O", 0.7463, 0.775, 0.5122], ["O", 0.7723, 0.438, 0.6592], ["O", 0.3544, 0.6219, 0.6538], ["O", 0.8239, 0.3254, 0.5862], ["O", 0.1467, 0.6891, 0.6858], ["O", 0.2694, 0.5929, 0.7444], ["O", 0.0901, 0.8837, 0.7975], ["O", 0.4589, 0.5469, 0.7986], ["Sc", 0.1393, 0.0174, 0.8395], ["Sc", 0.969, 0.4279, 0.9326], ["O", 0.9493, 0.7458, 0.6393], ["Sc", 0.8721, 0.6818, 0.9072], ["Sc", 0.4082, 0.9072, 0.9136], ["Sc", 0.5343, 0.6741, 0.7554], ["O", 0.0938, 0.0735, 0.5698], ["Sc", 0.1979, 0.3046, 0.9016], ["Sc", 0.4181, 0.4575, 0.6754], ["Sc", 0.6365, 0.6427, 0.5466], ["Al", 0.4765, 0.6833, 0.8992], ["O", 0.5473, 0.5622, 0.7072], ["O", 0.5976, 0.1406, 0.9802], ["O", 0.5634, 0.0434, 0.4949], ["O", 0.3734, 0.7626, 0.7845], ["O", 0.4, 0.883, 0.4795], ["O", 0.212, 0.688, 0.5906], ["Sc", 0.9388, 0.424, 0.5462], ["O", 0.472, 0.0006, 0.8067], ["Sc", 0.6454, 0.1484, 0.9095]]}, "structure_after_r2scan": {"lattice_angstrom": [[11.336, 0.0, 0.0], [0.0, 11.336, 0.0], [0.0, 0.0, 31.582]], "sites_fractional": [["Ga", 0.0201, 0.0251, 0.4485], ["Ga", 0.2191, 0.2215, 0.4395], ["Ga", 0.9694, 0.4866, 0.4492], ["Ga", 0.2587, 0.782, 0.4576], ["Ga", 0.4806, 0.974, 0.4434], ["Ga", 0.779, 0.2724, 0.4481], ["Ga", 0.496, 0.4967, 0.4497], ["Ga", 0.7072, 0.7126, 0.4538], ["As", 0.1183, 0.3815, 0.4051], ["As", 0.3764, 0.1235, 0.4024], ["As", 0.1251, 0.8774, 0.4058], ["As", 0.3655, 0.6295, 0.4094], ["As", 0.6246, 0.3721, 0.4056], ["As", 0.8798, 0.1298, 0.4024], ["As", 0.6254, 0.8643, 0.4041], ["As", 0.8652, 0.629, 0.4063], ["Ga", 0.0011, 0.2516, 0.3578], ["Ga", 0.2469, 0.9974, 0.3587], ["Ga", 0.9986, 0.7512, 0.361], ["Ga", 0.2517, 0.5042, 0.3609], ["Ga", 0.503, 0.2518, 0.3591], ["Ga", 0.7512, 0.9992, 0.3603], ["Ga", 0.494, 0.7439, 0.3603], ["Ga", 0.7477, 0.4986, 0.36], ["As", 0.125, 0.125, 0.3141], ["As", 0.375, 0.375, 0.3141], ["As", 0.125, 0.625, 0.3141], ["As", 0.375, 0.875, 0.3141], ["As", 0.625, 0.125, 0.3141], ["As", 0.875, 0.375, 0.3141], ["As", 0.625, 0.625, 0.3141], ["As", 0.875, 0.875, 0.3141], ["Ga", 0.0, 0.0, 0.2692], ["Ga", 0.25, 0.25, 0.2692], ["Ga", 0.0, 0.5, 0.2692], ["Ga", 0.25, 0.75, 0.2692], ["Ga", 0.5, 0.0, 0.2692], ["Ga", 0.75, 0.25, 0.2692], ["Ga", 0.5, 0.5, 0.2692], ["Ga", 0.75, 0.75, 0.2692], ["As", 0.125, 0.375, 0.2243], ["As", 0.375, 0.125, 0.2243], ["As", 0.125, 0.875, 0.2243], ["As", 0.375, 0.625, 0.2243], ["As", 0.625, 0.375, 0.2243], ["As", 0.875, 0.125, 0.2243], ["As", 0.625, 0.875, 0.2243], ["As", 0.875, 0.625, 0.2243], ["Ga", 0.0, 0.25, 0.1795], ["Ga", 0.25, 0.0, 0.1795], ["Ga", 0.0, 0.75, 0.1795], ["Ga", 0.25, 0.5, 0.1795], ["Ga", 0.5, 0.25, 0.1795], ["Ga", 0.75, 0.0, 0.1795], ["Ga", 0.5, 0.75, 0.1795], ["Ga", 0.75, 0.5, 0.1795], ["As", 0.125, 0.125, 0.1346], ["As", 0.375, 0.375, 0.1346], ["As", 0.125, 0.625, 0.1346], ["As", 0.375, 0.875, 0.1346], ["As", 0.625, 0.125, 0.1346], ["As", 0.875, 0.375, 0.1346], ["As", 0.625, 0.625, 0.1346], ["As", 0.875, 0.875, 0.1346], ["Ga", 0.9995, 0.9939, 0.0876], ["Ga", 0.2463, 0.2527, 0.0921], ["Ga", 0.0031, 0.5003, 0.0894], ["Ga", 0.2497, 0.7445, 0.087], ["Ga", 0.5054, 0.994, 0.0909], ["Ga", 0.7563, 0.2486, 0.0895], ["Ga", 0.4993, 0.5045, 0.0881], ["Ga", 0.7486, 0.7539, 0.0881], ["As", 0.1321, 0.3752, 0.0443], ["As", 0.3735, 0.1253, 0.0514], ["As", 0.1099, 0.855, 0.0387], ["As", 0.3735, 0.6219, 0.0376], ["As", 0.6346, 0.3815, 0.0469], ["As", 0.8753, 0.12, 0.0418], ["As", 0.6253, 0.8801, 0.0399], ["As", 0.8772, 0.6254, 0.0451], ["Ga", 0.9942, 0.2614, 0.0017], ["Ga", 0.2718, 0.9718, 0.0162], ["Ga", 0.9934, 0.7032, 0.9863], ["Ga", 0.2801, 0.456, 0.9948], ["Ga", 0.5096, 0.2442, 0.0109], ["Ga", 0.7127, 0.0434, 0.9965], ["Ga", 0.4758, 0.7784, 0.9964], ["Ga", 0.7742, 0.4849, 1.0], ["O", 0.6061, 0.3118, 0.9162], ["Sc", 0.6533, 0.3872, 0.5933], ["O", 0.9934, 0.5635, 0.7796], ["Sc", 0.1385, 0.9016, 0.56], ["O", 0.4956, 0.3123, 0.6415], ["O", 0.691, 0.1729, 0.6637], ["O", 0.9651, 0.0083, 0.8645], ["O", 0.5537, 0.2675, 0.5548], ["O", 0.7924, 0.5485, 0.9466], ["O", 0.6528, 0.6643, 0.7812], ["Sc", 0.291, 0.732, 0.6983], ["O", 0.7942, 0.843, 0.8714], ["Sc", 0.9572, 0.4526, 0.834], ["O", 0.2682, 0.1219, 0.6195], ["O", 0.2602, 0.4533, 0.9359], ["O", 0.8765, 0.3648, 0.9857], ["O", 0.8554, 0.3946, 0.4746], ["O", 0.0558, 0.2691, 0.9475], ["Sc", 0.7222, 0.2524, 0.7955], ["O", 0.4853, 0.7843, 0.8609], ["O", 0.1943, 0.6144, 0.8347], ["O", 0.3679, 0.8377, 0.65], ["Sc", 0.8818, 0.9389, 0.9133], ["Sc", 0.0497, 0.6987, 0.8142], ["Sc", 0.9142, 0.1448, 0.5369], ["Al", 0.0417, 0.7946, 0.6591], ["Sc", 0.7878, 0.0786, 0.7115], ["Sc", 0.5355, 0.8791, 0.6673], ["O", 0.0493, 0.585, 0.9508], ["O", 0.5203, 0.49, 0.5635], ["Sc", 0.0839, 0.5214, 0.7283], ["O", 0.4081, 0.352, 0.9865], ["O", 0.775, 0.1831, 0.496], ["O", 0.3068, 0.6975, 0.9103], ["O", 0.004, 0.5216, 0.5879], ["O", 0.0133, 0.5341, 0.5018], ["Sc", 0.4887, 0.3717, 0.7811], ["O", 0.0236, 0.2854, 0.539], ["O", 0.9742, 0.6341, 0.8653], ["Sc", 0.0796, 0.9585, 0.7394], ["O", 0.1675, 0.7695, 0.5043], ["O", 0.4969, 0.051, 0.655], ["O", 0.3813, 0.0933, 0.72], ["O", 0.0833, 0.4193, 0.8783], ["Sc", 0.8491, 0.8785, 0.5331], ["O", 0.9383, 0.9896, 0.497], ["O", 0.775, 0.6296, 0.6873], ["Sc", 0.1741, 0.5847, 0.9011], ["O", 0.6445, 0.3528, 0.7446], ["O", 0.8621, 0.0532, 0.6445], ["O", 0.4831, 0.0439, 0.897], ["O", 0.8847, 0.0695, 0.7682], ["Sc", 0.8433, 0.2546, 0.6437], ["O", 0.1339, 0.1009, 0.7793], ["O", 0.4009, 0.3255, 0.7228], ["O", 0.3654, 0.8999, 0.9778], ["O", 0.214, 0.8845, 0.7117], ["O", 0.3571, 0.2612, 0.8931], ["Sc", 0.6866, 0.4855, 0.7054], ["O", 0.5058, 0.7475, 0.5614], ["O", 0.1171, 0.8955, 0.6265], ["Sc", 0.798, 0.7999, 0.6763], ["O", 0.6782, 0.8523, 0.6296], ["Sc", 0.0962, 0.2962, 0.6772], ["O", 0.0253, 0.2337, 0.6244], ["O", 0.6029, 0.599, 0.4769], ["O", 0.8464, 0.4156, 0.8798], ["Sc", 0.56, 0.968, 0.7593], ["O", 0.4864, 0.816, 0.7234], ["Sc", 0.993, 0.2173, 0.7613], ["Sc", 0.2808, 0.2059, 0.7518], ["Al", 0.2974, 0.6087, 0.7945], ["O", 0.6898, 0.9311, 0.7053], ["O", 0.3237, 0.2889, 0.5618], ["Al", 0.4404, 0.3713, 0.5384], ["O", 0.1265, 0.3368, 0.7405], ["O", 0.9139, 0.2319, 0.7042], ["O", 0.758, 0.529, 0.5728], ["Sc", 0.6678, 0.449, 0.8792], ["Sc", 0.4414, 0.3787, 0.924], ["O", 0.7774, 0.0274, 0.5608], ["Sc", 0.6386, 0.1263, 0.5296], ["Sc", 0.6924, 0.0263, 0.619], ["O", 0.8935, 0.317, 0.7981], ["O", 0.9198, 0.7974, 0.9471], ["O", 0.6187, 0.3591, 0.8271], ["O", 0.6818, 0.908, 0.7985], ["Sc", 0.1585, 0.2259, 0.5767], ["O", 0.2277, 0.3888, 0.6504], ["O", 0.6389, 0.1278, 0.7489], ["O", 0.1882, 0.1464, 0.8641], ["O", 0.5024, 0.5254, 0.8974], ["Sc", 0.1555, 0.5446, 0.631], ["Sc", 0.0359, 0.0534, 0.6368], ["Sc", 0.5298, 0.1984, 0.6971], ["O", 0.9877, 0.8015, 0.5557], ["O", 0.0083, 0.4663, 0.6723], ["Sc", 0.4625, 0.9065, 0.5363], ["Al", 0.3823, 0.8588, 0.8249], ["Sc", 0.659, 0.7595, 0.8333], ["O", 0.962, 0.8797, 0.6979], ["O", 0.7062, 0.622, 0.8678], ["Sc", 0.8147, 0.9974, 0.8237], ["O", 0.4178, 0.4006, 0.4855], ["O", 0.7218, 0.1294, 0.8477], ["Sc", 0.2954, 0.0102, 0.6709], ["Sc", 0.4321, 0.1751, 0.6017], ["O", 0.7612, 0.037, 0.9403], ["O", 0.52, 0.762, 0.941], ["O", 0.5405, 0.0388, 0.5756], ["O", 0.2824, 0.9263, 0.8617], ["Sc", 0.8712, 0.5577, 0.6332], ["Sc", 0.3667, 0.1236, 0.8517], ["Sc", 0.3563, 0.7283, 0.5984], ["O", 0.3132, 0.8863, 0.5655], ["O", 0.1344, 0.1236, 0.4711], ["O", 0.3781, 0.2397, 0.8021], ["O", 0.1291, 0.1039, 0.6917], ["Sc", 0.0744, 0.6541, 0.5404], ["O", 0.7392, 0.7598, 0.509], ["O", 0.75, 0.415, 0.6499], ["O", 0.3338, 0.6026, 0.6498], ["O", 0.8033, 0.2827, 0.5791], ["O", 0.1231, 0.6732, 0.6779], ["O", 0.2399, 0.5937, 0.7428], ["O", 0.0686, 0.8662, 0.7957], ["O", 0.426, 0.5275, 0.7936], ["Sc", 0.1209, 0.0057, 0.8365], ["Sc", 0.9497, 0.4284, 0.9311], ["O", 0.9179, 0.7298, 0.6351], ["Sc", 0.8368, 0.6755, 0.903], ["Sc", 0.4027, 0.8957, 0.9135], ["Sc", 0.5084, 0.6584, 0.7537], ["O", 0.0664, 0.0651, 0.569], ["Sc", 0.181, 0.2856, 0.9021], ["Sc", 0.3954, 0.4382, 0.6717], ["Sc", 0.624, 0.6263, 0.5416], ["Al", 0.4572, 0.6691, 0.9013], ["O", 0.5232, 0.5429, 0.7038], ["O", 0.5917, 0.1397, 0.9784], ["O", 0.5471, 0.026, 0.4924], ["O", 0.3587, 0.7492, 0.788], ["O", 0.3871, 0.8708, 0.4746], ["O", 0.2046, 0.6533, 0.5826], ["Sc", 0.914, 0.4233, 0.5423], ["O", 0.4383, 0.9899, 0.8048], ["Sc", 0.6333, 0.1393, 0.9078]]}, "definitions": "The barrier for holes is the channel's valence edge less the insulator's, and that for electrons is the insulator's conduction edge less the channel's. By our own rule, the glass's valence edge passes over one filled level for every 20 anions, which in oxides usually puts it 0.2 to 0.7 eV under the highest, and with nitrogen can put it further. Its conduction edge passes over up to as many empty levels that are spread over fewer than ten atoms.", "run_times": ["r²SCAN and HSE06 on the channel's crystal in our DFT code (8 atoms): 46 s on 16 vCPUs (Intel Xeon).", "melt, quench and vibrations of the glass with PET-MAD, 6 runs (105 atoms): 1,690 to 1,758 s each on 4 vCPUs (AMD EPYC).", "r²SCAN relaxation of the glass in our DFT code, 6 runs (105 atoms): 90 to 302 s each on 16 vCPUs (AMD EPYC, Intel Xeon).", "levels of the glass in our DFT code, once with HSE06 and twice with dielectric-dependent PBE0, 6 runs (105 atoms): 228 to 776 s each on 16 vCPUs (AMD EPYC, Intel Xeon).", "melt and quench of the insulator on the channel with PET-MAD, 10 runs (235 atoms): 627 to 3,655 s each on 16 vCPUs (AMD EPYC, Intel Xeon).", "r²SCAN relaxation of the stack in our DFT code, 10 runs (235 atoms): 264 to 605 s each on 16 vCPUs (Intel Xeon)."]}